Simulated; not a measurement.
{"formula": "NaBa3BiO6", "space_group": "R-3c", "property": "Seebeck coefficient against doping and temperature", "of": {"carriers": "holes"}, "method": {"name": "Boltzmann equation at a constant relaxation time, on r²SCAN's bands with spin–orbit coupling", "program": "The DFT code and BoltzTraP2 26.3.1", "known_error": "In our only tests with gaps over 1 eV in r²SCAN, on three oxides and TiCoSb, whose gaps reach 2.2 eV, it fell short of all 14 measured coefficients, typically by a third."}, "notes": ["BoltzTraP2 interpolated the bands from 58 k-points that symmetry leaves distinct, and misses further points near the edges by about 3 meV.", "Each mass is that of one parabolic band with as many holes and the same conductivity or Seebeck coefficient.", "The values without an axis are for grains of all orientations side by side.", "While one sign of carrier conducts, the coefficient depends on how the relaxation time changes with energy, and not on its length. The second set of values has scattering in proportion to the density of states, which in doped crystals missed measurements by more, nearly always falling short, and sometimes had the wrong sign.", "Doping only moves the Fermi level in the static crystal's bands, which is crude at 10²¹ per cm³. Phonon drag and polarons are left out, and whether the crystal can be so doped or so heated isn't calculated.", "The remaining notes are on the crystal's structure and ground state.", "The gap in r²SCAN is typically 20 to 30% too narrow, by our tests."], "caution": "Some of these results are doubtful; see the notes after them.", "structure": {"cell": {"a": 10.432, "c": 12.121}, "sites": [["Na", "6a", 0, 0, 0.25], ["Ba", "18e", 0.3504, 0, 0.25], ["Bi", "6b", 0, 0, 0], ["O", "36f", 0.0214, 0.1753, 0.3972]], "relaxed_in": "r²SCAN", "starting_structure": "a calculated one from the Materials Project"}, "values": {"net_doping_per_cm3": [1e+18, 1e+19, 1e+20, 1e+21], "seebeck_coefficient_microvolt_per_K": {"300 K": [692, 494, 298, 117], "600 K": [778, 580, 382, 190], "900 K": [831, 632, 434, 239]}, "seebeck_coefficient_with_scattering_by_density_of_states_microvolt_per_K": {"300 K": [632, 434, 238, 56], "600 K": [721, 523, 325, 131], "900 K": [776, 578, 379, 183]}, "seebeck_coefficient_by_axis_microvolt_per_K": {"a": {"300 K": [697, 499, 303, 126], "600 K": [788, 589, 392, 200], "900 K": [838, 640, 442, 246]}, "c": {"300 K": [687, 489, 292, 106], "600 K": [766, 568, 370, 176], "900 K": [820, 622, 423, 228]}}, "conductivity_over_relaxation_time_1e18_per_ohm_m_s": {"300 K": [0.0088, 0.088, 0.85, 6.6], "600 K": [0.0045, 0.045, 0.45, 3.8], "900 K": [0.0028, 0.028, 0.28, 2.6]}, "conductivity_over_relaxation_time_by_axis_1e18_per_ohm_m_s": {"a": {"300 K": [0.007, 0.069, 0.68, 5.3], "600 K": [0.0038, 0.038, 0.38, 3.3], "900 K": [0.0025, 0.025, 0.25, 2.3]}, "c": {"300 K": [0.012, 0.12, 1.2, 9.1], "600 K": [0.006, 0.06, 0.58, 4.9], "900 K": [0.0035, 0.035, 0.35, 3.1]}}, "fermi_level_below_the_valence_band_top_eV": {"300 K": [-0.15, -0.09, -0.03, 0.05], "600 K": [-0.37, -0.25, -0.13, -0.01], "900 K": [-0.62, -0.44, -0.26, -0.08]}, "conductivity_mass_in_electron_masses": {"300 K": [3.2, 3.2, 3.3, 4.3], "600 K": [6.2, 6.2, 6.3, 7.3], "900 K": [9.9, 9.9, 10, 11]}, "seebeck_mass_in_electron_masses": {"300 K": [4.7, 4.7, 4.6, 4.3], "600 K": [4.5, 4.5, 4.5, 4.4], "900 K": [4.5, 4.5, 4.5, 4.5]}, "highest_power_factor_over_relaxation_time_1e10_W_per_m_K2_s": {"300 K": 11, "600 K": 14, "900 K": 15}, "doping_at_that_power_factor_per_cm3": {"300 K": 4e+20, "600 K": 1e+21, "900 K": 1e+21}, "seebeck_coefficient_at_that_power_factor_microvolt_per_K": {"300 K": 179, "600 K": 190, "900 K": 239}, "gap_of_these_bands_eV": 2.57}, "ground_state": {"method": "r²SCAN", "program": "dft", "energy_above_hull_meV_per_atom": 0, "magnetic_order": "none"}, "notes_on_the_results": {"notes": ["The bands have a gap of 2.57 eV, against a gap of 2.54 eV without spin–orbit coupling.", "Within 0.3 eV of their top, the valence bands have maxima at the zone-boundary point k = (0.5, 0.5, 0) (3 valleys), at a point near k = (0.12, 0, 1.17) (2 valleys, 0.15 eV lower), at the zone-boundary point k = (0, 1, 0.5) (one valley, 0.19 eV lower), at a point near k = (0.2, 0.52, 0.48) (one valley, 0.25 eV lower) and further off at other points. Here k is in the reciprocal axes of the conventional cell. Valleys with a barrier of under 15 meV between them count as one.", "The highest power factor is sought among the dopings of 10¹⁷ to 10²¹ per cm³ that give the coefficient the carriers' own sign, and leave the Fermi level within 0.5 eV of the gap. At 600 and 900 K it is still rising at one of those limits."]}, "run_times": {"this_property": ["r²SCAN+SOC single point with band energies, 3 runs (22 atoms, 32 k-points): from 10 s (bands at 3 k-points) to 33 s (bands at 79 k-points) on 16 vCPUs (AMD EPYC), summing to 57 s.", "BoltzTraP2, band interpolation and Boltzmann transport (22 atoms, 26 bands, 58 irreducible k-points): 5 s on 4 vCPUs (AMD EPYC).", "BoltzTraP2, band interpolation and search for valleys (22 atoms, 26 bands, 58 irreducible k-points): 2 s on 4 vCPUs (AMD EPYC).", "Together these used 16 vCPU-minutes."]}}